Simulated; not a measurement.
{"formula": "Hg2NpO4", "space_group": "P-1", "property": "electric field gradients and quadrupole couplings", "method": {"name": "r²SCAN+rVV10", "program": "dft", "known_error": "These runs use the DFT code's usual PAW data, as the ground state did."}, "notes": ["The gradients are for atoms at rest. Vzz is the tensor's principal value of largest size. A coupling is the size of eQVzz/h, for the isotope's tabulated quadrupole moment Q (Stone, IAEA, INDC(NDS)-0833, 2021). A site's number counts its element's sites in the structure's order.", "Spin–orbit coupling is left out, which can move the gradients at and beside Hg and Np. In our tests it moved some heavy elements' by next to nothing, and Bi's in Bi₂Se₃ by over half.", "We haven't compared a gradient at Hg with measurement, so the known error doesn't cover it.", "The gradients are those of the magnetic state, whose order, uneven filling of the orbitals or slight distortion can give a site a gradient or an asymmetry that the structure's symmetry forbids. Where it makes a site's atoms differ, the largest is given. An NQR line leaves out the hyperfine field of that order, which would split it.", "The remaining notes are on the crystal's structure and ground state.", "A partly filled 5f shell has several states in r²SCAN, and a calculation can end in one that is up to 0.1 eV per atom above the lowest, with another gap and another ranking of the magnetic orders.", "The ground state's moments on neptunium are the spins alone, without the orbital moments that spin–orbit coupling brings. The real moments on neptunium, and their order, may be quite different, or they may vanish.", "r²SCAN puts the filled 5f levels of neptunium too high and the empty ones too low, so the real gap may be much wider than r²SCAN's, as it was by 1.5 to 2 eV in our tests of three dioxides.", "With spin–orbit coupling a gap in r²SCAN+rVV10 is usually too narrow, so it needn't be nearer the real one than the gap without.", "r²SCAN+rVV10 can choose the wrong magnetic order, or give one to a crystal that really has none."], "structure": {"cell": {"a": 3.419, "b": 5.402, "c": 6.819, "alpha": 97.54, "beta": 104.53, "gamma": 104.48}, "sites": [["Hg", "2i", 0.3069, 0.3414, 0.5924], ["Np", "1a", 0, 0, 0], ["O", "2i", 0.107, 0.9065, 0.2782], ["O", "2i", 0.413, 0.7605, 0.9157]], "relaxed_in": "r²SCAN+rVV10", "starting_structure": "a calculated one from the Alexandria database"}, "values": {"sites": {"Hg": {"Vzz_1e21_V_per_m2": -51.0, "asymmetry": 0.22, "Vzz_axis": "towards a neighbouring O", "isotope": "201Hg", "quadrupole_coupling_size_MHz": 477, "highest_NQR_line_MHz": 240}, "Np": {"Vzz_1e21_V_per_m2": null}, "O1": {"Vzz_1e21_V_per_m2": 5.47, "asymmetry": 0.12, "isotope": "17O", "quadrupole_coupling_size_MHz": 3.38, "highest_NQR_line_MHz": 1.01}, "O2": {"Vzz_1e21_V_per_m2": -4.06, "asymmetry": 0.29, "isotope": "17O", "quadrupole_coupling_size_MHz": 2.51, "highest_NQR_line_MHz": 0.741}}}, "ground_state": {"method": "r²SCAN+rVV10", "program": "dft", "energy_above_hull_meV_per_atom": 14, "magnetic_order": "antiferromagnetic"}, "notes_on_the_results": {"notes": ["In 10²¹ V/m², Vzz comes out as +67.7 (asymmetry 0.68) at Np. That isn't given as a value, since the f shell may be partly filled, and this calculation can't be relied on for which of its orbitals are filled."]}, "run_times": {"this_property": ["r²SCAN+rVV10 single point with electric field gradients (14 atoms, 189 k-points, spin-polarised): 54 s on 16 vCPUs (Intel Xeon)."]}}